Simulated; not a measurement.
{"formula": "Sr2AgBiO6", "space_group": "P2_1/c", "property": "Bader charges", "method": {"name": "r²SCAN, with Bader's analysis of the density", "program": "our DFT code", "known_error": "In our tests on over 100 crystals, our DFT code's and VASP's mean charges of an element differed by 0.01 e in the median, and by about 0.3 e at most, in perchlorates, where our DFT code's match a calculation with all the electrons."}, "notes": ["Sites are numbered by element in the order of the structure's list, and are given only where an element's atoms differ by 0.05 e or more.", "A Bader charge is not an oxidation state: in a salt it's usually smaller, and in an alloy it also counts how the atoms share the space.", "Our own script averages the atoms' charges, and gives any maximum of the density on a bond between two like atoms of a non-metal or metalloid to those atoms.", "The values leave out spin–orbit coupling.", "The remaining notes are on the crystal's structure and ground state.", "In our tests on oxides and fluorides of Cu or Ag that is beyond divalent, the gap in r²SCAN was typically 45 to 65% narrower than HSE06's, which may itself be too wide."], "structure": {"cell": {"a": 5.346, "b": 5.633, "c": 11.174, "beta": 117.14}, "sites": [["Ag", "2a", 0, 0, 0], ["Sr", "4e", 0.2864, 0.0354, 0.7541], ["Bi", "2d", 0.5, 0, 0.5], ["O", "4e", 0.2113, 0.0169, 0.3025], ["O", "4e", 0.2755, 0.7334, 0.0696], ["O", "4e", 0.3344, 0.2161, 0.0719]], "relaxed_in": "r²SCAN", "starting_structure": "a calculated one from the Alexandria database"}, "values": {"mean_charges_e": {"Ag": 1.17, "Sr": 1.63, "Bi": 2.54, "O": -1.16}, "charges_of_unlike_sites_e": {"O1": -1.22, "O2": -1.13, "O3": -1.14}, "mean_basin_volumes_Å3": {"Ag": 16.0, "Sr": 16.9, "Bi": 13.0, "O": 14.5}}, "ground_state": {"method": "r²SCAN", "program": "our DFT code", "energy_above_hull_meV_per_atom": 46, "magnetic_order": "none"}, "run_times": {"this_property": ["Our DFT code, r²SCAN single point with Bader charges (20 atoms, 140 k-points): 13 s on 16 vCPUs (AMD EPYC)."]}}